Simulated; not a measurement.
{"formula": "MgNi2In2", "space_group": "Pmmn", "property": "relaxed structure and formation energy", "method": {"name": "r²SCAN", "program": "dft", "known_error": "On alloys and other crystals with few anions or none in our tests, it missed measured formation enthalpies by 0.05 eV per atom and volumes by 1.5% on average. Its competing phases and elements may have used any of our builds. Put on one zero, their energies agreed within 0.13 meV per atom in nine of ten, but about one magnetic run in fifty ended in another state."}, "notes": ["A learned potential took the relaxation's first steps, and DFT finished it. No distortion of lower symmetry was looked for, except any that an order of spins or orbitals brings, so the crystal may be unstable against one.", "The hull is built from a list of measured and predicted phases of these elements, in the same method. Most of those were relaxed by a learned potential and then loosely by DFT, which in a few left the potential's cell as it was.", "In our tests the cohesive energies of 22 transition metals missed by 0.4 eV per atom on average, and a compound carries its elements' errors in proportion.", "The states at the Fermi level are averaged over about 0.1 eV.", "A label such as Ni1 counts that element's sites, in the structure's order.", "The formation energy is relative to hcp Mg, ferromagnetic fcc Ni and tetragonal In."], "structure": {"origin_choice": 2, "cell": {"a": 4.314, "b": 4.334, "c": 9.208}, "sites": [["Mg", "2a", 0.25, 0.25, 0.1704], ["Ni", "2b", 0.25, 0.75, 0.0117], ["Ni", "2b", 0.25, 0.75, 0.3296], ["In", "2a", 0.25, 0.25, 0.4985], ["In", "2a", 0.25, 0.25, 0.8323]], "relaxed_in": "r²SCAN", "before_relaxation": {"source": "a calculated one from the Alexandria database", "space_group": "Pmmn", "origin_choice": 2, "cell": {"a": 4.355, "b": 4.382, "c": 9.33}, "sites": [["Mg", "2a", 0.25, 0.25, 0.1703], ["Ni", "2b", 0.25, 0.75, 0.0117], ["Ni", "2b", 0.25, 0.75, 0.329], ["In", "2a", 0.25, 0.25, 0.4973], ["In", "2a", 0.25, 0.25, 0.8318]]}}, "values": {"formation_energy_eV_per_atom": -0.178, "energy_above_hull_meV_per_atom": 42, "cohesive_energy_eV_per_atom": 3.34, "band_gap_eV": 0.0, "states_at_fermi_level_per_eV_per_atom": 0.51, "unenhanced_sommerfeld_coefficient_mJ_per_K2_per_mol_of_atoms": 1.2, "density_g_per_cm3": 7.16, "volume_Å3_per_atom": 17.22, "magnetic_order": "none", "dimensions_of_bonding": 3, "is_polar": false, "nearest_neighbours_Å": {"Ni–In": 2.59, "Mg–Ni": 2.61}, "neighbours": {"Mg": "6 Ni (2 at 2.61, 2 at 2.62 and 2 at 2.73 Å) and 6 In (1 at 3.02, 4 at 3.06 and 1 at 3.11 Å)", "Ni1": "4 In (2 at 2.59 and 2 at 2.73 Å), 4 Mg (2 at 2.61 and 2 at 2.73 Å) and 5 Ni (1 at 2.93 and 4 at 3.07 Å)", "Ni2": "2 Mg at 2.62 Å, 6 In (2 at 2.62, 2 at 2.67 and 2 at 2.68 Å) and 1 Ni at 2.93 Å", "In1": "4 Ni (2 at 2.67 and 2 at 2.68 Å), 1 Mg at 3.02 Å and 5 In (4 at 3.06 and 1 at 3.07 Å)", "In2": "6 Ni (2 at 2.59, 2 at 2.62 and 2 at 2.73 Å), 5 Mg (4 at 3.06 and 1 at 3.11 Å) and 1 In at 3.07 Å"}, "lowest_mixture_of_other_formulas": [{"formula": "MgNiIn", "space_group": "Fddd", "share_of_atoms": 0.6, "formation_energy_eV_per_atom": -0.218, "structure_is_from": "Alexandria"}, {"formula": "NiIn", "space_group": "P6/mmm", "share_of_atoms": 0.4, "formation_energy_eV_per_atom": -0.222, "structure_is_from": "the Materials Project"}], "energy_above_that_mixture_meV_per_atom": 42}, "notes_on_the_results": {"notes": ["Another structure of this formula, one built by analogy with a form of MgPd₂In₂, in space group P-3m1, lies 37 meV per atom below the crystal. That structure has a formation energy of −0.215 eV per atom and 17.0 Å³ per atom, and is listed with 5 atoms in its primitive cell. On its own mesh of k-points, that structure's gap is zero in r²SCAN.", "The relaxed crystal is itself among the listed phases, one from Alexandria.", "No lower state came from starting with parallel or opposed spins."]}, "run_times": {"relaxation_and_ground_state": ["The learned potential PET-OMat, first guess at the structure, which DFT may not use (10 atoms): 8 s on 4 vCPUs (Intel Xeon).", "r²SCAN single point, 14 runs: from 8 s (10 atoms, 224 k-points, light settings) to 1.8 min (20 atoms, 112 k-points, spin-polarised, light settings) on 4 vCPUs, summing to 8.2 min.", "r²SCAN relaxation, 2 runs (10 atoms): 22 s (216 k-points, 5 steps) and 1.7 min (512 k-points, 4 steps) on 4 vCPUs.", "r²SCAN single point with band energies (10 atoms, 294 k-points, bands at 246 k-points): 19 s on 4 vCPUs (AMD EPYC 9R45).", "Together these used 43 vCPU-minutes."]}}